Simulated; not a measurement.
{"formula": "K3Ir2O6", "space_group": "R-3", "property": "band gap", "method": {"name": "HSE06, without phonons or spin–orbit coupling", "program": "dft", "known_error": "In our one test on a magnet of a 4d or 5d metal HSE06's gap was about 2 eV wider than the measured one, and in 44 magnetic insulators of 3d metals it missed by 0.7 eV on average."}, "notes": ["The least direct gap is taken within one spin.", "HSE06's band edges were sought on its k-mesh, at points where the ground state's bands lie at or near their edges, and where its own levels pointed to a narrower gap. So a place that symmetry doesn't fix is usually taken from those bands, and is only rough.", "HSE06 with spin–orbit coupling isn't set up here for magnets.", "Spin–orbit coupling, which is left out, may change this gap.", "An atomic sphere holds only a third to three quarters of a 4d or 5d ion's spin.", "Coordinates of k are in the reciprocal axes of the conventional cell.", "The remaining notes are on the crystal's structure and ground state.", "The magnetic orders were compared without spin–orbit coupling, which is strong on Ir, and can change which is lowest.", "r²SCAN can choose the wrong magnetic order, or give one to a crystal that really has none."], "caution": "Some of these results are doubtful; see the notes after them.", "structure": {"cell": {"a": 10.828, "c": 10.572}, "sites": [["K", "18f", 0.0269, 0.3957, 0.3474], ["Ir", "3a", 0, 0, 0], ["Ir", "3b", 0, 0, 0.5], ["Ir", "6c", 0, 0, 0.2424], ["O", "18f", 0.0199, 0.1444, 0.3714], ["O", "18f", 0.0277, 0.1537, 0.8803]], "relaxed_in": "r²SCAN", "starting_structure": "a measured one from the Crystallography Open Database"}, "values": {"band_gap_eV": 1.02, "gap_type": "indirect", "valence_top_at": "zone-boundary point k = (0, 1, 0.5)", "conduction_bottom_at": "near k = (0, 0, 0.51)", "least_direct_gap_eV": 1.05, "least_direct_gap_at": "near k = (0, 0, 0.51)", "band_gap_with_spin_orbit_eV": null, "sizes_of_the_largest_moments_within_atomic_spheres_μB": {"Ir": 0.68, "O": 0.21}}, "ground_state": {"method": "r²SCAN", "program": "dft", "energy_above_hull_meV_per_atom": 0, "band_gap_eV": 0.15, "band_gap_with_spin_orbit_eV": 0.0, "magnetic_order": "ferrimagnetic"}, "notes_on_the_results": {"notes": ["Both edges belong to the spin of the negative moments.", "HSE06's state is the lower of two that were found with the d or f orbitals filled differently, by 7 meV per atom.", "HSE06's run for the gap ends with other moments than the ground state's: the moment on one Ir goes from 0.02 to 0.60 μB.", "HSE06 can hold up moments and open a false gap in a compound of a 4d or 5d metal that is really a metal, as many ruthenates and molybdates are.", "The remaining notes are on the crystal's structure and ground state.", "Spin–orbit coupling takes the ground state's largest spin moment from 0.52 to 0.14 μB."]}, "run_times": {"this_property": ["HSE06 single point with band energies (22 atoms, 3×3×3 k-mesh, bands at 5 k-points, spin-polarised): 92 s on 16 vCPUs (AMD EPYC).", "PBEsol+U single point, 5 runs (22 atoms, 2×2×2 k-mesh, spin-polarised): 10 to 38 s each on 4 vCPUs (AMD EPYC), summing to 2.2 min.", "PBEsol+U search for the lowest filling of the orbitals (22 atoms, 2×2×2 k-mesh, spin-polarised, light settings): 3.1 min on 4 vCPUs (AMD EPYC).", "PBEsol+U single point, 2 runs (22 atoms, 2×2×2 k-mesh, spin-polarised): 37 to 78 s each on 4 vCPUs (AMD EPYC).", "HSE06 single point with band energies, 2 runs (22 atoms, 3×3×3 k-mesh, spin-polarised): 7.0 min (bands at 5 k-points) and 12 min (bands at 18 k-points) on 16 vCPUs (AMD EPYC).", "Together these used 5.9 vCPU-hours."]}}